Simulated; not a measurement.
{"material": "Cu(001) on LiCl(110) (rock salt structure)", "family": "metal films on oxides and halides", "design": {"metal": "Cu(001)", "substrate": "LiCl(110)"}, "interface": "Cu(001) on LiCl(110) (rock salt structure)", "metal_structure": "fcc", "model": "A clean film on a clean face, at 0 K. It is strained to a common cell with at least six of its atoms to a layer, and never to a smaller one or a multiple of that, even where the two lattices match, so it usually meets the face at many different sites. The work of adhesion is the work to part them, or twice the metal's surface energy if that is less. The contact angle follows from it by the Young–Dupré equation.", "method": "r²SCAN+rVV10 with PAW at 450 eV, in the DFT code. The learned potential PET-MAD searched for the face's reconstruction and the film's placing, and DFT relaxed the lowest that it found, with the ceramic's lower half held and the film's outer layers rigid. There is no dipole correction. Each material's crystal and surface energy, and an insulator's band edges, were calculated once beforehand, and aren't among this design's timed runs.", "check_against_measurements": {"summary": "The work of adhesion was compared with published wetting, mostly read at second hand (Harding 1970, Ogino 1973, Li 1992, Gladkikh 2015, and others). Nearly all is of liquid drops, whose works were divided by 0.78, the median ratio of the liquids' measured tensions to the calculated surface energies. On 46 pairs, changes were 0.73 J/m² off, against 0.84 for predicting none, but changes of substrate alone were no better than predicting none, and Fe, Co and Ni on silica came out about 1 J/m² too low. So the least change is supported only for a change of metal. A single contact angle, fitted to all pairs, does better, at 0.60. Pairs that reacted in the laboratory were left out, though some are allowed here, such as Ti on MgO. The angle was not scored, and the height and the barrier are unchecked. Three pairs that were found later, on Y₂O₃ and BaTiO₃, were missed by 0.4 to 0.6 J/m², and leave those figures nearly as they are. Only 16 of the listed crystals were compared, so the rest are unchecked, as are films of Sb, Bi and compounds.", "properties": {"work of adhesion": {"bar": "missed, with an error in a change of 0.73 J/m² where at most 0.45 was allowed, and 73% of signs right where 80% were needed", "least_change_taken_as_resolved": "0.8 J/m²"}}, "failed": {"a work of adhesion's change between two substrates": "an error in a change of 0.68 J/m², against a bar of 0.45 and 0.60 for predicting no change"}}, "work_of_adhesion_J_per_m2": 0.58, "work_to_part_J_per_m2": 0.58, "work_to_part_before_sides_relax_J_per_m2": 0.66, "work_to_part_by_PET_MAD_J_per_m2": 0.39, "given_back_as_sides_relax_J_per_m2": {"film": 0.03, "ceramic": 0.04}, "contact_angle_degrees": 135, "metal_surface_energy_J_per_m2": 2.02, "ceramic_surface_energy_mean_of_both_faces_J_per_m2": 0.5, "first_layer_above_highest_ceramic_atom_angstrom": 2.45, "first_layer_to_nearest_ceramic_atom": {"Cu–Cl": {"least_angstrom": 2.44, "mean_angstrom": 3.1, "film_atoms": 14, "film_atoms_near_the_least": 5, "near_means_within_angstrom": 0.35}, "Cu–Li": {"least_angstrom": 2.7, "mean_angstrom": 3.14, "film_atoms": 14, "film_atoms_near_the_least": 6, "near_means_within_angstrom": 0.35}}, "in_the_top_angstrom_of_a_cell_of_the_bare_face": "1 Cl and 1 Li", "area_angstrom2": 91.2, "film_principal_strains": [0.019, 0.0087], "angle_as_laid_between_film_shortest_in_plane_bond_and_face_shortest_repeat_degrees": 0.0, "k_mesh": [5, 2, 1], "electron_barrier_with_HSE06_edges_eV": 3.59, "ceramic_HSE06_gap_on_its_mesh_eV": 7.91, "barrier_range_over_the_middle_atoms_eV": 0.36, "barrier_definition": "The bulk's HSE06 conduction edge, lined up on the electrostatic potential at the slab's middle atoms, less the slab's r²SCAN+rVV10 Fermi level. The range is the span of those atoms' line-ups. That span is between single sites of a thin, relaxed slab, and isn't the mean's error. In 173 test designs the innermost atoms alone moved the mean by at most about 0.25 eV.", "bulk_HSE06_and_r2SCAN_edges_seconds_on_16_CPUs": 10, "crystals": ["LiCl is indexed in Fm-3m, with a = 5.080 Å, as DFT relaxed it. It started from the Crystallography Open Database's entry 1010326, which PET-MAD relaxed first."], "structure_relaxed_by_PET_MAD": {"cell_angstrom": [[0.0, 5.08, 0.0], [-17.96, 0.0, 0.0], [0.0, 0.0, 25.982]], "elements": ["Cl", "Cl", "Cl", "Cl", "Cl", "Li", "Li", "Li", "Li", "Li", "Cl", "Cl", "Cl", "Cl", "Cl", "Li", "Li", "Li", "Li", "Li", "Cl", "Cl", "Cl", "Cl", "Cl", "Li", "Li", "Li", "Li", "Li", "Cl", "Cl", "Cl", "Cl", "Cl", "Li", "Li", "Li", "Li", "Li", "Cl", "Cl", "Cl", "Cl", "Cl", "Li", "Li", "Li", "Li", "Li", "Cu", "Cu", "Cu", "Cu", "Cu", "Cu", "Cu", "Cu", "Cu", "Cu", "Cu", "Cu", "Cu", "Cu", "Cu", "Cu", "Cu", "Cu", "Cu", "Cu", "Cu", "Cu", "Cu", "Cu", "Cu", "Cu", "Cu", "Cu", "Cu", "Cu", "Cu", "Cu", "Cu", "Cu", "Cu", "Cu", "Cu", "Cu", "Cu", "Cu", "Cu", "Cu", "Cu", "Cu", "Cu", "Cu", "Cu", "Cu", "Cu", "Cu", "Cu", "Cu", "Cu", "Cu", "Cu", "Cu"], "positions_angstrom": [[-14.376, 2.537, 5.5], [-10.784, 2.537, 5.5], [-7.192, 2.537, 5.5], [-3.6, 2.537, 5.5], [-0.008, 2.537, 5.5], [-14.373, 5.066, 5.786], [-10.781, 5.066, 5.786], [-7.189, 5.066, 5.786], [-3.597, 5.066, 5.786], [-0.005, 5.066, 5.786], [-12.578, 5.078, 7.337], [-8.986, 5.078, 7.337], [-5.394, 5.078, 7.337], [-1.802, 5.078, 7.337], [-16.17, 5.078, 7.337], [-12.589, 2.533, 7.188], [-8.997, 2.533, 7.188], [-5.405, 2.533, 7.188], [-1.813, 2.533, 7.188], [-16.181, 2.533, 7.188], [-14.368, 2.54, 9.146], [-10.776, 2.54, 9.146], [-7.184, 2.54, 9.146], [-3.592, 2.54, 9.146], [0.0, 2.54, 9.146], [-14.368, 0.0, 9.146], [-10.776, 0.0, 9.146], [-7.184, 0.0, 9.146], [-3.592, 0.0, 9.146], [0.0, 0.0, 9.146], [-12.571, 0.001, 10.98], [-8.976, 0.004, 11.004], [-5.401, 0.003, 10.984], [-1.784, 0.004, 10.996], [-16.183, 0.004, 11.004], [-12.573, 2.541, 10.904], [-8.981, 2.544, 10.916], [-5.391, 2.542, 10.907], [-1.794, 2.544, 10.91], [-16.17, 2.544, 10.916], [-14.351, 2.538, 12.708], [-10.81, 2.54, 12.731], [-7.153, 2.548, 12.765], [-3.6, 2.537, 12.696], [-0.012, 2.553, 12.8], [-14.375, 5.042, 12.594], [-10.766, 5.037, 12.613], [-7.192, 5.043, 12.635], [-3.593, 5.043, 12.586], [-0.005, 5.046, 12.656], [-21.691, 2.804, 15.063], [-19.114, 2.796, 15.122], [-16.575, 2.796, 15.154], [-14.008, 2.803, 15.068], [-11.412, 2.802, 15.079], [-8.864, 2.799, 15.184], [-24.283, 2.799, 15.093], [-21.701, 5.334, 15.284], [-19.154, 5.322, 15.257], [-16.552, 5.321, 15.252], [-13.993, 5.332, 15.282], [-11.451, 5.33, 15.274], [-8.875, 5.322, 15.249], [-24.245, 5.327, 15.266], [-22.979, 4.017, 16.903], [-20.419, 4.021, 16.908], [-17.853, 4.042, 16.924], [-15.278, 4.028, 16.914], [-12.718, 4.015, 16.901], [-10.161, 4.037, 16.921], [-7.579, 4.042, 16.924], [-22.982, 1.566, 16.91], [-20.415, 1.56, 16.912], [-17.852, 1.535, 16.919], [-15.282, 1.554, 16.916], [-12.718, 1.568, 16.909], [-10.157, 1.545, 16.92], [-7.582, 1.54, 16.92], [-21.699, 2.793, 18.702], [-19.133, 2.793, 18.702], [-16.568, 2.793, 18.702], [-14.002, 2.793, 18.702], [-11.436, 2.793, 18.702], [-8.87, 2.793, 18.702], [-24.265, 2.793, 18.702], [-21.699, 5.333, 18.702], [-19.133, 5.333, 18.702], [-16.568, 5.333, 18.702], [-14.002, 5.333, 18.702], [-11.436, 5.333, 18.702], [-8.87, 5.333, 18.702], [-24.265, 5.333, 18.702], [-22.982, 4.063, 20.482], [-20.416, 4.063, 20.482], [-17.85, 4.063, 20.482], [-15.285, 4.063, 20.482], [-12.719, 4.063, 20.482], [-10.153, 4.063, 20.482], [-7.588, 4.063, 20.482], [-22.982, 1.523, 20.482], [-20.416, 1.523, 20.482], [-17.85, 1.523, 20.482], [-15.285, 1.523, 20.482], [-12.719, 1.523, 20.482], [-10.153, 1.523, 20.482], [-7.588, 1.523, 20.482]]}, "structure_relaxed_by_DFT": {"cell_angstrom": [[0.0, 5.08, 0.0], [-17.96, 0.0, 0.0], [0.0, 0.0, 25.982]], "elements": ["Cl", "Cl", "Cl", "Cl", "Cl", "Li", "Li", "Li", "Li", "Li", "Cl", "Cl", "Cl", "Cl", "Cl", "Li", "Li", "Li", "Li", "Li", "Cl", "Cl", "Cl", "Cl", "Cl", "Li", "Li", "Li", "Li", "Li", "Cl", "Cl", "Cl", "Cl", "Cl", "Li", "Li", "Li", "Li", "Li", "Cl", "Cl", "Cl", "Cl", "Cl", "Li", "Li", "Li", "Li", "Li", "Cu", "Cu", "Cu", "Cu", "Cu", "Cu", "Cu", "Cu", "Cu", "Cu", "Cu", "Cu", "Cu", "Cu", "Cu", "Cu", "Cu", "Cu", "Cu", "Cu", "Cu", "Cu", "Cu", "Cu", "Cu", "Cu", "Cu", "Cu", "Cu", "Cu", "Cu", "Cu", "Cu", "Cu", "Cu", "Cu", "Cu", "Cu", "Cu", "Cu", "Cu", "Cu", "Cu", "Cu", "Cu", "Cu", "Cu", "Cu", "Cu", "Cu", "Cu", "Cu", "Cu", "Cu", "Cu", "Cu"], "positions_angstrom": [[-14.376, 2.537, 5.5], [-10.784, 2.537, 5.5], [-7.192, 2.537, 5.5], [-3.6, 2.537, 5.5], [-0.008, 2.537, 5.5], [-14.373, 5.066, 5.786], [-10.781, 5.066, 5.786], [-7.189, 5.066, 5.786], [-3.597, 5.066, 5.786], [-0.005, 5.066, 5.786], [-12.578, 5.078, 7.337], [-8.986, 5.078, 7.337], [-5.394, 5.078, 7.337], [-1.802, 5.078, 7.337], [-16.17, 5.078, 7.337], [-12.589, 2.533, 7.188], [-8.997, 2.533, 7.188], [-5.405, 2.533, 7.188], [-1.813, 2.533, 7.188], [-16.181, 2.533, 7.188], [-14.368, 2.54, 9.146], [-10.776, 2.54, 9.146], [-7.184, 2.54, 9.146], [-3.592, 2.54, 9.146], [0.0, 2.54, 9.146], [-14.368, 0.0, 9.146], [-10.776, 0.0, 9.146], [-7.184, 0.0, 9.146], [-3.592, 0.0, 9.146], [0.0, 0.0, 9.146], [-12.568, -0.015, 10.948], [-8.975, -0.012, 10.97], [-5.393, -0.014, 10.951], [-1.782, -0.013, 10.96], [-16.173, -0.012, 10.965], [-12.571, 2.524, 10.955], [-8.979, 2.528, 10.969], [-5.392, 2.525, 10.956], [-1.797, 2.526, 10.952], [-16.17, 2.527, 10.964], [-14.346, 2.51, 12.659], [-10.806, 2.514, 12.678], [-7.149, 2.518, 12.698], [-3.596, 2.508, 12.651], [-0.004, 2.522, 12.728], [-14.376, 5.011, 12.607], [-10.76, 5.016, 12.634], [-7.193, 5.02, 12.654], [-3.585, 5.01, 12.596], [0.006, 5.023, 12.674], [-21.694, 2.828, 15.064], [-19.123, 2.822, 15.125], [-16.574, 2.821, 15.148], [-14.014, 2.828, 15.067], [-11.419, 2.826, 15.078], [-8.87, 2.82, 15.173], [-24.282, 2.824, 15.092], [-21.702, 5.349, 15.266], [-19.149, 5.339, 15.247], [-16.555, 5.337, 15.242], [-13.994, 5.348, 15.264], [-11.449, 5.345, 15.259], [-8.874, 5.336, 15.237], [-24.249, 5.343, 15.254], [-22.981, 4.042, 16.886], [-20.42, 4.047, 16.892], [-17.852, 4.061, 16.906], [-15.28, 4.051, 16.897], [-12.719, 4.041, 16.884], [-10.16, 4.057, 16.904], [-7.582, 4.059, 16.905], [-22.983, 1.572, 16.887], [-20.416, 1.567, 16.891], [-17.851, 1.55, 16.898], [-15.284, 1.562, 16.894], [-12.718, 1.574, 16.886], [-10.156, 1.555, 16.897], [-7.585, 1.552, 16.898], [-21.699, 2.804, 18.662], [-19.133, 2.804, 18.662], [-16.567, 2.804, 18.662], [-14.002, 2.804, 18.662], [-11.436, 2.804, 18.662], [-8.87, 2.804, 18.662], [-24.264, 2.804, 18.662], [-21.699, 5.344, 18.662], [-19.133, 5.344, 18.662], [-16.567, 5.344, 18.662], [-14.002, 5.344, 18.662], [-11.436, 5.344, 18.662], [-8.87, 5.344, 18.662], [-24.264, 5.344, 18.662], [-22.982, 4.074, 20.442], [-20.416, 4.074, 20.442], [-17.85, 4.074, 20.442], [-15.284, 4.074, 20.442], [-12.719, 4.074, 20.442], [-10.153, 4.074, 20.442], [-7.587, 4.074, 20.442], [-22.982, 1.534, 20.442], [-20.416, 1.534, 20.442], [-17.85, 1.534, 20.442], [-15.284, 1.534, 20.442], [-12.719, 1.534, 20.442], [-10.153, 1.534, 20.442], [-7.587, 1.534, 20.442]]}, "run_times": ["search of a film's placings with PET-MAD (106 atoms): 50 s on 16 vCPUs (AMD EPYC).", "r²SCAN+rVV10 relaxation of a slab, 5 runs (50 to 106 atoms): 41 to 308 s each on 16 vCPUs (AMD EPYC, Intel Xeon).", "r²SCAN+rVV10 levels of a slab (106 atoms): 74 s on 16 vCPUs (AMD EPYC)."]}